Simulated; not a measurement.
{"formula": "TiRhIrCu", "space_group": "Pmmm", "property": "magnetic ground state among collinear orders", "method": {"name": "r²SCAN", "program": "dft", "known_error": "On metals with no moment on V to Ni or in an f shell in our tests, it told rightly whether a magnet has a net moment or is an antiferromagnet in 4 of 7, gave moments to 7 of 18 that have no magnetic order, and made weak magnets' moments several times too large. Its competing phases and elements may have used any of our builds. Put on one zero, their energies agreed within 0.13 meV per atom in nine of ten, but about one magnetic run in fifty ended in another state."}, "notes": ["The moments are spins alone, and a site's is that within a sphere whose radius is about 0.4 of its atom's shortest bond.", "The values with spin–orbit coupling rest on a further run, with no atom moved and the spins started along c. All the others leave it out."], "caution": "Some of these results are doubtful; see the notes after them.", "structure": {"cell": {"a": 3.529, "b": 3.914, "c": 3.928}, "sites": [["Ti", "1a", 0, 0, 0], ["Rh", "1f", 0.5, 0.5, 0], ["Ir", "1d", 0.5, 0, 0.5], ["Cu", "1g", 0, 0.5, 0.5]], "relaxed_in": "r²SCAN", "starting_structure": "a calculated one from the Alexandria database"}, "values": {"magnetic_order": "ferromagnetic", "kind_of_order_is_decided_in_this_method": false, "net_moment_μB_per_formula_unit": 0.3, "magnetisation_T": 0.065, "site_moments_μB": {"Ti": -0.05, "Rh": 0.15, "Ir": 0.15, "Cu": 0.07}, "spin_polarisation_at_fermi_level_percent": -27, "with_spin_orbit": {"sizes_of_spin_moments_μB": {"Rh": 0.13, "Ir": 0.13}, "net_spin_moment_μB_per_formula_unit": 0.26}, "without_it_on_the_same_k_points": {"sizes_of_spin_moments_μB": {"Rh": 0.16, "Ir": 0.16}, "net_spin_moment_μB_per_formula_unit": 0.32}, "list_of_orders": [{"order": "parallel spins", "energy_meV_per_magnetic_atom": 0}, {"order": "no moments", "energy_meV_per_magnetic_atom": 1.0}]}, "ground_state": {"method": "r²SCAN", "program": "dft", "energy_above_hull_meV_per_atom": 49}, "notes_on_the_results": {"notes": ["By their coarse meshes of k-points, the list's energies can be several meV off.", "The polarisation is averaged over about 0.1 eV, and is negative since it favours the minority spin.", "The magnetic order is undecided, since the lowest states are too close to rank with confidence. One of them has no moments, and the values are for another. DFT often gives a metal weak moments that the real one lacks, so this one's may not be real.", "This is the lowest state found from nine collinear starts. The list's distances and energies, per Rh or Ir atom, are from rougher runs with fewer k-points, on the structure relaxed from parallel spins. With the two compared states relaxed and with the full k-points, the best other state lies 1.4 meV per Rh or Ir atom higher."]}}